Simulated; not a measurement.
{"formula": "Cs2TlSbO4", "space_group": "I-4", "property": "refractive index and optical absorption", "method": {"name": "r²SCAN+rVV10 by independent particles, moved to HSE06's gap, without excitons, local fields, phonons or spin–orbit coupling", "program": "dft", "known_error": "In our tests on 54 crystals with direct gaps over 1.2 eV, it missed the refractive index measured below the gap by 3% on average, while Abbe numbers were about a quarter too high, and absorption near the edge was often only half the measured."}, "notes": ["If p, d or f levels of Tl and Sb form a band edge, spin–orbit coupling mixes them, which can brighten a weak or forbidden transition, though not one that parity forbids.", "The onsets share the error of HSE06's gap. In our tests on 31 oxides and halides of Zn, Cd, Ga, In, Ge, Sn or Sb, HSE06's gap was nearly always narrower than the measured one, by 0.55 eV on average.", "Coordinates of k are in the reciprocal axes of the conventional cell.", "The remaining notes are on the crystal's structure and ground state.", "The gap in r²SCAN+rVV10 is typically 20 to 30% too narrow, by our tests.", "With spin–orbit coupling a gap in r²SCAN+rVV10 is usually too narrow, so it needn't be nearer the real one than the gap without."], "caution": "Some of these results are doubtful; see the notes after them.", "structure": {"cell": {"a": 6.886, "c": 8}, "sites": [["Cs", "2a", 0, 0, 0], ["Cs", "2c", 0, 0.5, 0.25], ["Tl", "2b", 0, 0, 0.5], ["Sb", "2d", 0, 0.5, 0.75], ["O", "8g", 0.1431, 0.323, 0.6178]], "relaxed_in": "r²SCAN+rVV10", "starting_structure": "a calculated one from the Alexandria database"}, "values": {"refractive_index_at_long_wavelengths": 1.9, "electronic_permittivity": 3.62, "refractive_index_at_589_nm": 1.97, "refractive_index_at_589_nm_by_polarisation": {"across c": 1.99, "along c": 1.94}, "birefringence_at_long_wavelengths": 0.05, "birefringence_at_589_nm": 0.057, "abbe_number": 15, "onset_of_direct_absorption_at_1_per_μm_eV": 3.78, "onset_above_band_gap_eV": 0.17, "onset_of_direct_absorption_at_10_per_μm_eV": 3.87, "direct_absorption_at_589_nm_per_μm": 0, "efficiency_of_an_ideal_solar_cell_0.5_μm_thick_by_direct_absorption_percent": 0.3}, "ground_state": {"method": "r²SCAN+rVV10", "program": "dft", "energy_above_hull_meV_per_atom": 81, "magnetic_order": "none"}, "notes_on_the_results": {"notes": ["Every transition is moved up by 0.72 eV, which makes the least direct gap 3.78 eV, as in HSE06. The band gap in HSE06 is 3.61 eV, and without phonons nothing is absorbed between the two.", "The transition across r²SCAN+rVV10's least direct gap, at a point near k = (0, 0, 0.58), is weak: its Kane energy 2|p|²/m is 0.75 eV, as a mean over polarisations (0.00 across c and 2.2 along c). The first transition at that point whose mean Kane energy is 1 eV or more lies 1.64 eV higher. But absorption is strong just above that gap, so the transition across the least direct gap doesn't describe the edge.", "The polarisations' onsets lie close together: their spread, from where one reaches 1 per μm to where all do, is 0.05 eV.", "Up to 11 eV, the mean ε₂, smoothed by 0.1 eV, has peaks of 5.9 at 4.0 eV, 5.2 at 5.7 eV, 2.6 at 7.1 eV and 3.1 at 9.3 eV.", "Spin–orbit coupling, which is left out, narrows the least direct gap by 0.09 eV, and may move the onsets by as much."]}, "run_times": {"this_property": ["HSE06 single point with band energies (8 atoms, 4×4×4 k-mesh, bands at 2 k-points): 15 s on 16 vCPUs (Intel Xeon).", "r²SCAN+rVV10 single point with independent-particle optics (8 atoms, 96 k-points, 48-point k-mesh for the optics, 71 bands, k·p interpolation between the k-points): 24 s on 4 vCPUs (Intel Xeon).", "r²SCAN+rVV10 single point with independent-particle optics (8 atoms, 96 k-points, 1 k-point for the optics, 17 empty bands): 17 s on 4 vCPUs (Intel Xeon).", "Together these used 6.7 vCPU-minutes."]}}